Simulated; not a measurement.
{"formula": "TiPdIn", "space_group": "Cmcm", "property": "orbital make-up of the electronic states", "method": {"name": "r²SCAN, with Löwdin's projections of the states", "program": "our DFT code", "known_error": "In our tests on 61 crystals, our DFT code and VASP agreed within 0.05 eV on a centre and 1 point on a share nine times in ten, but another choice of orbitals often changes a share by 10 to 60% of itself, and typically moves a centre by 0.1 eV, or by 0.3 for an early metal's d and 0.7 for a metal's p."}, "notes": ["Our DFT code projects the states on free atoms' orbitals, made orthogonal by Löwdin's method, and our own script averages over energy, so counts and shares are approximate.", "A shell's centre is the mean energy of the middle 80% of its filled states, over all its element's atoms, and its marks are the means around their 10% and 90% points. Its count includes its share of the bonds, so a formally empty shell has one too.", "Energies are from the Fermi level, and states are counted down to −12 eV, or −17 for Ti 3d, In 5s and In 5p. A shell may have gaps between its marks, so its centre is a mean and needn't be a level. Weight in a distant band can pull a mark far out, and the centre too.", "Densities of states are of both spins, and are converged to about 5%, except beside narrow peaks and in dips. Those at the Fermi level are averaged over about 0.1 eV, so beside a steep edge they take in its tail.", "The rest of the states lies in shells that aren't named, such as most elements' outer s, or in no orbital, as between the atoms. Most metals' empty p shells aren't projected on, so their neighbours' counts and shares take in part of that weight.", "These states are calculated without spin–orbit coupling, which would split In 5p.", "The remaining notes are on the crystal's structure and ground state.", "r²SCAN can give a metal moments that are too large, or that the real one lacks, and can choose the wrong order."], "caution": "The crystal's structure or ground state is in some doubt; see the notes after the results.", "values": {"filled_shells": {"Ti 3d": {"electrons_per_atom": 2.8, "centre_eV": -1.75, "lower_mark_eV": -4.6, "upper_mark_eV": -0.4}, "Pd 4d": {"electrons_per_atom": 9.3, "centre_eV": -3.56, "lower_mark_eV": -4.8, "upper_mark_eV": -2.0}, "In 5s": {"electrons_per_atom": 1.1, "centre_eV": -6.47, "lower_mark_eV": -8.6, "upper_mark_eV": -2.3}, "In 5p": {"electrons_per_atom": 2.5, "centre_eV": -3.22, "lower_mark_eV": -6.5, "upper_mark_eV": -0.8}}, "states_at_the_fermi_level_per_eV_per_atom": 0.54, "mean_states_per_eV_per_atom_in_ranges_from_the_fermi_level": {"−1.5 to 0 eV": 0.69, "−0.3 to 0 eV": 0.38, "0 to 0.3 eV": 0.68, "0 to 1.5 eV": 0.94}, "shares_at_the_fermi_level_percent": {"Ti 3d": 61, "Pd 4d": 15, "In 5p": 14, "In 5s": 2, "the rest": 8}, "states_at_the_fermi_level_per_eV_per_atom_of_its_element": {"Ti 3d": 0.99, "Pd 4d": 0.24, "In 5s": 0.028, "In 5p": 0.23}}, "structure": {"cell": {"a": 4.36, "b": 11.1, "c": 4.321}, "sites": [["Ti", "4c", 0, 0.0921, 0.25], ["Pd", "4c", 0, 0.7561, 0.25], ["In", "4c", 0, 0.406, 0.25]], "relaxed_in": "r²SCAN", "starting_structure": "a calculated one from the Alexandria database"}, "ground_state": {"method": "r²SCAN", "program": "our DFT code", "energy_above_hull_meV_per_atom": 22, "magnetic_order": "antiferromagnetic", "kind_of_order_is_decided_in_this_method": false}, "notes_on_the_results": {"notes": ["Within 1.5 eV of the Fermi level the density of states, per eV and atom and averaged over about 0.1 eV, is highest (1.42) at the upper end of that range. Within 1.5 eV of the Fermi level it is lowest (0.34) at −0.20 eV.", "The remaining notes are on the crystal's structure and ground state.", "Another structure of this formula, one built by analogy with a form of TiPdGa, in space group P6_3/mmc, lies 12 meV per atom below the crystal.", "The magnetic order is undecided, since the lowest states are too close to rank with confidence."]}, "run_times": {"this_property": ["Our DFT code, r²SCAN single point with density of states (12 atoms, 256 k-points, 1,350-point k-mesh for the density of states, spin-polarised): 2.4 min on 16 vCPUs (Intel Xeon)."]}}